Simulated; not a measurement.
{"material": "amorphous Hf₅₃Ta₂₅Si₂₂ oxide", "nominal_atomic_percent": {"Hf": 16.96, "O": 68.0, "Si": 7.04, "Ta": 8.0}, "how_its_cells_were_made": "The learned potential PET-MAD-S 1.6 cooled 6 melts of about 100 atoms (starting temperature 4300 to 4500 K) at 94 to 99 K/ps, with its pressure corrected to DFT's, to 45% of their starting temperature, and then to 300 K in a few ps. VASP, in r²SCAN+rVV10 without spin, then relaxed each glass's atoms and volume at 0 K. Springs kept the hot anions from pairing. So fast a quench leaves more disorder than a real glass has, and the composition may really crystallise or unmix.", "cell": "Number 1 of 6. One cell's values scatter about the glass's.", "atoms_in_the_cell": {"Hf": 17, "O": 68, "Si": 7, "Ta": 8}, "structure": {"method": "A learned potential's quench, last relaxed in r²SCAN+rVV10 by our DFT code.", "cubic_cell_side_angstrom": 11.014, "positions_angstrom": {"Hf": [[7.9, 6.26, 0.79], [2.21, 10.52, 6.25], [9.34, 0.31, 2.97], [8.14, 6.35, 7.13], [5.58, 1.22, 10.94], [8.75, 5.29, 4.09], [3.54, 1.27, 4.05], [0.62, 3.29, 3.71], [10.98, 3.87, 7.01], [2.94, 3.3, 7.07], [6.04, 3.66, 8.33], [5.2, 8.04, 5.91], [5.38, 0.74, 7.0], [4.11, 9.37, 8.84], [3.56, 10.02, 1.28], [10.64, 1.36, 8.67], [1.89, 2.01, 0.8]], "O": [[6.26, 5.77, 10.69], [0.14, 3.1, 1.18], [4.28, 4.72, 8.61], [2.38, 10.79, 4.28], [0.63, 0.92, 10.47], [1.67, 4.69, 8.06], [5.55, 0.86, 4.88], [6.8, 2.4, 6.86], [9.84, 9.74, 4.14], [9.85, 5.4, 7.78], [9.69, 8.9, 6.92], [0.5, 0.05, 7.22], [3.26, 1.35, 6.1], [5.09, 0.12, 9.01], [7.34, 10.89, 2.98], [7.65, 3.37, 3.73], [3.39, 7.28, 5.17], [1.24, 2.31, 7.82], [8.74, 1.93, 1.71], [4.53, 2.37, 7.89], [4.15, 5.72, 2.48], [0.45, 9.37, 10.24], [1.66, 10.82, 1.36], [3.64, 8.19, 1.91], [5.55, 8.25, 9.92], [5.81, 9.26, 4.48], [9.07, 1.86, 10.04], [5.69, 6.3, 5.01], [3.72, 1.2, 0.45], [9.24, 6.84, 5.3], [5.66, 10.28, 0.59], [7.06, 8.13, 6.94], [2.36, 3.41, 10.47], [6.09, 2.2, 1.68], [7.81, 6.22, 2.74], [3.64, 6.41, 10.86], [10.91, 3.4, 9.5], [9.72, 10.48, 8.76], [4.45, 7.5, 7.9], [4.28, 9.95, 6.69], [10.61, 5.11, 2.99], [10.84, 1.57, 3.5], [0.38, 7.48, 3.72], [7.98, 4.09, 1.23], [9.04, 4.95, 10.32], [2.22, 9.59, 8.15], [3.95, 4.12, 5.48], [6.61, 5.6, 8.17], [9.54, 2.45, 7.25], [7.52, 9.84, 9.87], [7.83, 4.72, 5.88], [7.18, 8.11, 0.95], [6.41, 2.7, 9.93], [2.4, 2.44, 2.81], [0.78, 5.63, 10.31], [8.62, 1.13, 4.87], [10.1, 10.53, 1.28], [4.62, 11.01, 2.84], [1.93, 5.26, 3.92], [3.2, 9.45, 10.52], [1.05, 8.83, 6.03], [7.15, 10.74, 7.24], [0.33, 7.45, 8.44], [8.63, 7.51, 8.85], [9.68, 7.18, 0.31], [1.7, 6.44, 1.65], [10.0, 3.75, 5.09], [1.4, 3.37, 5.58]], "Si": [[6.55, 9.09, 10.92], [1.31, 4.29, 9.63], [0.91, 6.15, 3.02], [3.31, 6.68, 1.43], [7.47, 2.85, 2.17], [0.37, 10.52, 0.35], [5.98, 10.69, 3.77]], "Ta": [[0.31, 9.29, 8.28], [8.31, 2.67, 5.69], [10.47, 8.39, 5.12], [4.97, 6.31, 9.47], [8.14, 9.44, 8.1], [9.51, 3.21, 0.15], [10.18, 6.48, 9.69], [3.97, 5.71, 4.41]]}}, "density": {"method": "The volume that VASP's r²SCAN+rVV10 gave after the learned potential's quench.", "known_error": "It was 4% from the measured density (root mean square) in 45 oxide glasses and dense films.", "g_per_cm3": 7.17}, "thermal_conductivity": {"method": "Calculated by the harmonic theory of Allen and Feldman, in r²SCAN+rVV10 without spin, by our plane-wave PAW DFT code. That relaxed the cell's atoms again at its volume, to 0.003 eV/Å, and found its force constants by perturbation theory, at 500 eV and Γ. They were interpolated to 4×4×4 wavevectors, with the long-ranged forces of the Born charges. A mode's diffusivity sums its couplings to the others by the heat flux, and we gave that sum's delta function a Gaussian's standard deviation of 1.2 meV, which is four spacings of the lower half of the modes. The modes have Bose–Einstein statistics, and the structure is frozen at every temperature. Anharmonicity, the long free paths of sound waves, any electrons' heat and a film's interfaces are left out.", "known_error": "It usually reads low, and it failed its check on films. For about 55 bulk oxide glasses at room temperature, it gave a median 0.8 of the measured value, and 0.65 to 1.1 for eight in ten. About a quarter of those were measured as diffusivities, which we multiplied by our own heat capacities. For 19 oxide and nitride films the median was 0.8 too, but that range was 0.5 to 1.6, and it predicted the changes between one laboratory's films no better than assuming none. In–Zn and In–Ga–Zn oxides read 0.45 to 0.75, and no oxide of Hf or Zr could be checked. Other temperatures are nearly unchecked, and the cold values can be much lower still, as Si₃N₄'s was at 100 K.", "at_300_k_w_per_m_k": 0.63, "along_x_y_and_z_at_300_k_w_per_m_k": [0.597, 0.665, 0.627], "by_temperature_w_per_m_k": {"100 K": 0.313, "150 K": 0.427, "200 K": 0.514, "250 K": 0.58, "300 K": 0.63, "400 K": 0.695, "500 K": 0.733, "600 K": 0.757}}, "dielectric_response": {"method": "Perturbation theory in r²SCAN+rVV10 by our DFT code, on a shifted 2×2×2 mesh, with the ions' part from the harmonic modes at Γ. One soft mode can dominate that part in a cell.", "known_error": "These weren't themselves checked against measurements. In 356 oxide cells both constants were a median 2% above those of a method in VASP, whose static constant erred by about 25% against measured oxides. That one was 1.6 to 1.8 times too high for five of nine films with much La or Zr, and only 0.4 to 0.6 of the four highest measured constants, those of Nb₂O₅, SrTa₂O₆, LaLuO₃ and a bismuth borate.", "electronic_dielectric_constant": 3.72, "static_dielectric_constant": 13.4, "mean_born_charges_e": {"Hf": 4.9, "O": -2.24, "Si": 3.62, "Ta": 5.49}}, "run_times": ["r²SCAN+rVV10 relaxation, perturbation theory with a field and Allen–Feldman sums in our DFT code (100 atoms): 521 s on 16 vCPUs (AMD EPYC)."]}